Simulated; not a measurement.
{"molecule": "PbOCl", "what": "The cross section and rate for the ionisation of chlorooxolead by electrons, with its polarisability, in the gas", "formula": "ClOPb", "about": "Each species is calculated as one molecule in vacuum, in its lowest form found. Molecules are chosen to fill series, and some have never been made.", "series": ["The ions of MOCl, in the gas", "The ions of PbOClₙ, in the gas"], "method": {"structure": "The lowest form found of the neutral, a doublet, from starts that the learned potential OrbMol-v2 proposed. It was relaxed in ωB97X-D3(BJ), in PySCF.", "cross_section": "The binary-encounter-Bethe (BEB) model of Kim and Rudd (Phys. Rev. A 50, 3954), a formula with no fitted constant, on the binding and kinetic energies of Hartree–Fock orbitals from PySCF 2.15.1. Those are in def2-TZVP. The level with the largest share (89%) of the orbital that ωB97X-D3(BJ)'s ion lacks is moved to ωB97M-V's vertical ionisation energy, as is any that lies above that, and the others keep Hartree–Fock's energies, which are often too deep. The rates depend strongly on those levels, so they're rougher than the peak. It's the total over all the ions that a collision gives, but leaves out excitation followed by autoionisation. Orbitals of like energies are listed together. Atoms beyond Ne have that basis uncontracted, and SBKJC core potentials, after Huo and Kim (Chem. Phys. Lett. 319, 576). Ionisation from those cores is left out. Pb's 5d shell would add 13% to PbF2's peak.", "on_G₀W₀'s_levels": "The same sum, on ωB97X-D3(BJ)'s orbitals in that basis, with their binding energies from PySCF's G₀W₀ (density-fitted, by analytic continuation), and with no level moved. Each estimates a band of the photoelectron spectrum, without spin–orbit coupling, though beyond about 20 eV a real band often breaks up into satellites. Levels that DFT puts deeper than 40 eV only keep DFT's energies, and are marked so. A level's make-up is Löwdin's, in the free atoms' orbitals. Each spin has levels of its own, which only roughly stand for the ion's multiplets.", "dipole_and_polarisability": "ωB97M-V without its VV10 term, in PySCF, with all electrons in x2c-TZVPPall and diffuse functions. The polarisability is the electronic part alone, from the dipole in small static fields."}, "checks_against_measurements": ["On 13 measured peak cross sections of main-group molecules (etchants, CO2 and halides of Si, Ga, Ge and Sn), BEB on Hartree–Fock's levels is off by a mean of 1.54 Å² (20.6%), and it misses the limits that were set beforehand (20% in values, 50% in their differences, and 85% of those with the right sign). Its mean signed error is -9.8%, and its largest is 3.71 Å². Its differences between related molecules are 38% off, and 10 of the 11 that are clearly not zero have the right sign. On those 13, BEB on G₀W₀'s levels is off by 22.7%, and misses the limits too. On 7 more (alcohols, oxides of nitrogen and C2H2), which are too few to judge, the two are off by 12.5% and 20.6%, or 16.1% and 19.5% with a rough value for SiMe4.", "The rates, and the cross sections away from the peak, aren't checked.", "On 240 measured photoelectron bands up to 20 eV, of 50 small closed-shell molecules with no metal (matched in order), G₀W₀ is off by a mean of 0.24 eV (1.6%) and at most 1.0 eV, which passes the limit of 3% that was set beforehand. On 58 measured first bands of closed shells, many with heavy atoms, G₀W₀ is off by a mean of 0.15 eV (1.3%) and at most 0.5 eV, which passes the limit of 3% that was set beforehand. Radicals' aren't checked.", "On 16 measured polarisabilities (of hydrides, halides, three metallocenes and OsO4), ωB97M-V is off by a mean of 0.31 Å³ (3.6%), which passes the limit of 6% that was set beforehand, as do its trends. It had no case like this one, so this counts as unchecked."], "vertical_ionisation_energy_eV": {"ωB97M-V": 10.29, "PBE0-D3(BJ)": 10.13, "r²SCAN-D4": 10.06, "B2GP-PLYP-D3(BJ)": 10.36, "CCSD(T)": 10.32}, "Hartree–Fock_orbitals_[binding_eV,kinetic_eV,electrons]": [[10.6, 29.8, 1, "moved to the ionisation energy"], [11.0, 24.5, 1], [11.9, 34.2, 1], [12.1, 22.8, 3], [12.5, 42.8, 1], [12.7, 33.8, 1], [13.6, 41.5, 1], [13.9, 59.8, 1], [16.6, 64.6, 1], [17.6, 20.0, 1], [18.0, 24.0, 1], [28.4, 16.2, 1], [28.5, 14.3, 1], [30.5, 72.2, 1], [35.2, 81.0, 1], [559.5, 794.7, 2]], "BEB_cross_section_Å²": {"12 eV": 0.176, "15 eV": 1.34, "20 eV": 3.31, "30 eV": 5.87, "50 eV": 7.84, "70 eV": 8.18, "100 eV": 7.86, "200 eV": 6.13, "500 eV": 3.55, "1000 eV": 2.14}, "its_peak": {"eV": 70, "Å²": 8.18}, "BEB_rate_coefficient_for_Maxwellian_electrons_m³_per_s": {"kT = 2 eV": {"value": 1.8e-16, "with_the_methods'_highest_and_lowest_ionisation_energies": [1.8e-16, 1.9e-16]}, "kT = 3 eV": {"value": 1.7e-15, "with_the_methods'_highest_and_lowest_ionisation_energies": [1.7e-15, 1.7e-15]}, "kT = 5 eV": {"value": 1.1e-14, "with_the_methods'_highest_and_lowest_ionisation_energies": [1.1e-14, 1.2e-14]}, "kT = 10 eV": {"value": 5.9e-14, "with_the_methods'_highest_and_lowest_ionisation_energies": [5.9e-14, 6e-14]}}, "on_G₀W₀'s_levels": {"G₀W₀_levels_[binding_eV,kinetic_eV,electrons,make-up]": [[10.4, 36.6, 1, "40% O 2p, 30% Cl 3p"], [10.7, 31.7, 1, "42% Cl 3p, 26% O 2p"], [10.8, 50.0, 1, "73% O 2p, 25% Cl 3p"], [11.4, 25.2, 1, "84% Cl 3p"], [11.4, 28.9, 2, "75% Cl 3p"], [11.5, 20.7, 1, "83% Cl 3p"], [11.9, 51.3, 1, "76% O 2p"], [12.0, 34.3, 1, "53% Cl 3p, 34% O 2p"], [12.4, 42.1, 1, "51% O 2p, 37% Cl 3p"], [13.8, 60.9, 1, "90% O 2p"], [16.7, 19.2, 2, "64% Pb 6s"], [24.1, 16.6, 1, "87% Cl 3s"], [24.2, 14.8, 1, "88% Cl 3s"], [26.9, 73.6, 1, "84% O 2s"], [29.1, 79.9, 1, "89% O 2s"], [523.4, 793.9, 2, "100% O 1s", "DFT's"]], "BEB_cross_section_Å²": {"12 eV": 0.344, "15 eV": 1.8, "20 eV": 4.01, "30 eV": 6.82, "50 eV": 8.91, "70 eV": 9.21, "100 eV": 8.8, "200 eV": 6.81, "500 eV": 3.92, "1000 eV": 2.36}, "its_peak": {"eV": 68, "Å²": 9.22}, "BEB_rate_coefficient_for_Maxwellian_electrons_m³_per_s": {"kT = 2 eV": 2.5e-16, "kT = 3 eV": 2.2e-15, "kT = 5 eV": 1.4e-14, "kT = 10 eV": 7e-14}, "agreement": "Its first level, at 10.36 eV, is 1% above ωB97M-V's vertical ionisation energy without its spin–orbit shift. Its peak is 13% above that on Hartree–Fock's levels, and its rate at kT = 3 eV is 30% above theirs."}, "in_ωB97M-V": {"dipole_moment_D": 4.51, "mean_polarisability_Å³": 8.83}, "atoms_in_ωB97X-D3(BJ)_Å": "Pb 0.000 0.000 0.000; O -1.803 -1.013 0.343; Cl 0.868 -1.745 -1.462", "run_times": ["ωB97X-D3(BJ) relaxations of a neutral species, with its vibrations, and its single points in four functionals and with spin–orbit coupling, and its ions at that structure, its Hartree–Fock orbitals and its dipole in small fields, in PySCF (3 atoms): 286 s on 4 vCPUs (Intel Xeon).", "ωB97X-D3(BJ) single points of a neutral and its cation, with the neutral's Hartree–Fock orbitals and G0W0 levels, in PySCF (3 atoms): 39 s on 4 vCPUs (AMD EPYC)."]}